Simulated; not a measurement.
{"material": "Pbam Ru₅Si₃(010) on P6₃/mmc Ta₂GaC(0001)", "family": "joints between two conductors", "design": {"substrate": "Ta2GaC", "film": "Ru5Si3", "fit": 1}, "method": "One abrupt interface between two stoichiometric slabs in vacuum, at 0 K, with the film strained to the substrate. Indices are on the axes of each space group's standard setting. Each crystal was relaxed beforehand in r²SCAN+rVV10 in VASP. The learned potential PET-MAD ranked its faces and endings, and with D3 chose the arrangement, and but for magnetic metals and some other magnets set the film's thinning and inner displacements and each slab's far face, which DFT holds as they are. r²SCAN+rVV10 in our DFT code (PAW, 480 eV, dipole correction) relaxed up to 6 Å on each side of the interface, and the same atoms of each slab alone, for up to three pairs of endings. The values are those of the pair with the highest work of separation less the cost of its two cuts, which is the potential's less what the bare slabs gain in DFT.", "check_against_measurements": {"summary": "The works were compared with published values for 30 pairs. The 6 pairs of solid elements, whose values rest on estimated surface energies, were 0.27 J/m² off (root mean square), but the 24 of a metal on a carbide, nitride or boride, mostly measured as liquid drops and then raised by 28% (the median by which the solid metals' calculated surface energies exceed their liquids' measured surface tensions), were 1.3 J/m² too high on average, and their differences hardly beat predicting none (1.15 against 1.26 J/m²). The work functions of 41 faces, nearly all of elements, were 0.31 eV off, and 0.11 eV too low on average. Works between other compounds, and the distance, are unchecked. About a fifth of the library was added after this comparison: most of its magnets, ordered alloys and semimetals, every crystal of over 24 atoms, and those with Pr, Nd or a noble gas.", "properties": {"work of separation": {"bar": "missed, with an error in a change of 1.18 J/m², against a bar of 0.45 and 1.44 for predicting no change", "least_change_taken_as_resolved": "1.45 J/m²"}, "contact potential": {"bar": "missed, with an error in a change of 0.41 eV, against a bar of 0.30 and 0.82 for predicting no change", "least_change_taken_as_resolved": "0.45 eV"}}}, "warnings": ["Nothing tests how far the two crystals would react in time, or whether this interface could be grown. Other faces, endings or oxygen contents can give very different values."], "substrate": {"formula": "Ta2GaC", "space_group": "P6_3/mmc", "lattice_lengths_A": [3.097, 3.097, 13.534], "face": "(0001)", "cells_in_the_ending": 1, "outer_planes_before_relaxing": "Ta, C at 1.2 Å, Ta at 2.5 Å", "on_the_relaxed_bare_face": "each element's outermost atom lies at a depth of 0.0 Å for Ta, 1.2 Å for C and 4.6 Å for Ga", "bare_work_function_eV": 5.06}, "film": {"formula": "Ru5Si3", "space_group": "Pbam", "lattice_lengths_A": [5.232, 9.775, 4.016], "face": "(010)", "cells_in_the_ending": 1, "outer_planes_before_relaxing": "RuSi, Ru at 1.2 Å, Ru at 1.6 Å, RuSi at 2.6 Å", "on_the_relaxed_bare_face": "each element's outermost atom lies at a depth of 0.0 Å for Ru and 0.1 Å for Si", "note": "The lattice lengths are the unstrained crystal's, and the bare levels the strained film's.", "bare_work_function_eV": 4.66}, "fit": "3 cells of Ru₅Si₃(010) on 8 of Ta₂GaC(0001), with [100] along [1-100], in 66.4 Å² and 136 atoms; the film is strained by +2.8% and +2.5% in the plane and −2.2% along its normal", "values": {"work_of_separation_J_per_m2": 5.35, "shortest_distance_across_A": 2.48, "contact_potential_eV": -0.4}, "standard_errors": {"work_of_separation_J_per_m2": 0.01, "contact_potential_eV": 0.04, "shortest_distance_across_A": 0.03}, "definitions": {"work_of_separation_J_per_m2": "The energy to part the interface into two relaxed slabs, with the film still strained.", "shortest_distance_across_A": "The shortest distance between an atom of the substrate and one of the film.", "contact_potential_eV": "The film's work function less the substrate's, on the bare faces that join.", "standard_errors": "Rough allowances for tied endings, a field in a slab, charge in r²SCAN's bands or a semimetal's gap on the k-mesh. They aren't statistical, and leave out the method's own error."}, "search": ["the learned potential PET-MAD, with D3's dispersion, relaxed 96 placings of 6 pairs of endings, and has a work of separation of 5.50 J/m² for this one", "Ta₂GaC ends, before relaxing and in one cell of its face, in Ta, C at 1.2 Å, Ta at 2.5 Å", "Ru₅Si₃ ends, before relaxing and in one cell of its face, in RuSi, Ru at 1.2 Å, Ru at 1.6 Å, RuSi at 2.6 Å"], "other_endings": ["in the same DFT with Ru₅Si₃ ending in RuSi, RuSi at 1.2 Å, Ru at 2.2 Å, Ru at 2.7 Å, which ranks 0.04 J/m² behind: contact potential −0.48 eV and work of separation 5.34 J/m², with a bare work function of 4.59 eV for Ru₅Si₃ and Ru–Ta nearest across (its joined cell's furthest atom, of Ru, moved 0.39 Å)", "in the same DFT with Ru₅Si₃ ending in RuSi, RuSi at 1.3 Å, RuSi at 2.5 Å, which ranks 0.54 J/m² behind: contact potential −0.19 eV and work of separation 5.12 J/m², with a bare work function of 4.87 eV for Ru₅Si₃ and Si–Ta nearest across (its joined cell's furthest atom, of Si, moved 0.60 Å)", "another pair of endings ties with the first, in this ranking or in the potential's alone, so its values could have come first"], "bonding": "shortest distance across 2.48 Å (Ru–Ta, the film's atom first); contacts within 1.17 times their covalent radii and 0.7 Å of both atoms' shortest: Ru–Ta 24.1 per nm² at 2.48–3.13 Å, Si–Ta 13.5 per nm² at 2.65–3.02 Å", "structure": {"cell_A": [[0.0, 5.363, 0.0], [-12.386, 0.0, 0.0], [0.0, 0.0, 40.32]], "symbols": "Ga Ta C Ta Ga Ta C Ta Ga Ta C Ta Ga Ta C Ta Ga Ta C Ta Ga Ta C Ta Ga Ta C Ta Ga Ta C Ta Ga Ta C Ta Ga Ta C Ta Ga Ta C Ta Ga Ta C Ta Ga Ta C Ta Ga Ta C Ta Ga Ta C Ta Ga Ta C Ta Ru Si Ru Si Ru Ru Si Ru Ru Si Ru Si Ru Ru Si Ru Ru Si Ru Si Ru Ru Si Ru Ru Si Ru Si Ru Ru Si Ru Ru Si Ru Si Ru Ru Si Ru Ru Si Ru Si Ru Ru Si Ru Ru Si Ru Si Ru Ru Si Ru Ru Si Ru Si Ru Ru Si Ru Ru Si Ru Si Ru Ru Si Ru", "substrate_atoms": 64, "positions_from_the_learned_potential_A": [[-9.29, 1.79, 7.02], [-7.74, 0.9, 9.14], [-9.29, 0.0, 10.38], [-9.29, 1.79, 11.64], [-7.74, 0.89, 13.79], [-9.25, 1.79, 15.94], [-9.27, 0.02, 17.18], [-7.76, 0.9, 18.62], [-10.84, 4.47, 7.02], [-9.29, 3.58, 9.14], [-10.84, 2.68, 10.38], [-10.84, 4.47, 11.64], [-9.29, 3.58, 13.79], [-10.83, 4.46, 15.91], [-10.86, 2.7, 17.12], [-9.32, 3.59, 18.38], [-6.19, 1.79, 7.02], [-4.64, 0.9, 9.14], [-6.19, 0.0, 10.38], [-6.19, 1.79, 11.64], [-4.64, 0.89, 13.79], [-6.19, 1.79, 16.0], [-6.19, 0.06, 17.27], [-4.63, 0.91, 18.62], [-7.74, 4.47, 7.02], [-6.19, 3.58, 9.14], [-7.74, 2.68, 10.38], [-7.74, 4.47, 11.64], [-6.19, 3.58, 13.79], [-7.72, 4.49, 15.98], [-7.75, 2.66, 17.24], [-6.2, 3.58, 18.42], [-3.09, 1.79, 7.02], [-1.55, 0.9, 9.14], [-3.09, 0.0, 10.38], [-3.1, 1.79, 11.64], [-1.55, 0.89, 13.79], [-3.14, 1.79, 15.94], [-3.12, 0.02, 17.18], [-1.52, 0.88, 18.29], [-4.64, 4.47, 7.02], [-3.1, 3.58, 9.14], [-4.64, 2.68, 10.38], [-4.64, 4.47, 11.64], [-3.1, 3.58, 13.79], [-4.67, 4.49, 15.98], [-4.64, 2.66, 17.24], [-3.07, 3.59, 18.38], [-12.38, 1.79, 7.02], [-10.84, 0.9, 9.14], [-12.38, 0.0, 10.38], [-12.39, 1.79, 11.64], [-10.84, 0.89, 13.79], [-0.0, 1.8, 15.9], [-12.39, 5.3, 17.11], [-10.86, 0.88, 18.29], [-1.55, 4.47, 7.02], [-12.38, 3.58, 9.14], [-1.55, 2.68, 10.38], [-1.55, 4.47, 11.64], [-12.39, 3.58, 13.79], [-1.56, 4.46, 15.91], [-1.52, 2.7, 17.12], [-0.0, 3.56, 18.55], [-8.25, 2.37, 33.26], [-8.26, 5.03, 33.3], [-10.32, 4.34, 32.4], [-10.32, 1.92, 32.05], [-8.26, 0.63, 31.17], [-8.26, 3.32, 30.77], [-10.32, 4.53, 29.98], [-10.32, 1.59, 29.65], [-8.26, 5.17, 28.61], [-8.26, 2.5, 28.6], [-10.32, 3.4, 27.59], [-10.32, 0.48, 27.33], [-8.26, 1.63, 26.46], [-8.26, 4.32, 26.02], [-10.32, 3.12, 25.2], [-10.31, 0.65, 24.9], [-8.25, 2.49, 23.89], [-8.22, 5.1, 23.8], [-10.28, 4.2, 22.77], [-10.32, 1.74, 22.78], [-8.32, 0.78, 21.64], [-8.26, 3.61, 20.8], [-10.43, 4.87, 20.52], [-10.31, 2.08, 20.41], [-12.38, 2.37, 33.26], [-12.38, 5.03, 33.3], [-2.06, 4.34, 32.4], [-2.06, 1.92, 32.05], [-12.39, 0.63, 31.17], [-12.38, 3.32, 30.77], [-2.06, 4.53, 29.98], [-2.06, 1.59, 29.65], [-0.0, 5.17, 28.61], [-12.38, 2.5, 28.6], [-2.06, 3.4, 27.59], [-2.06, 0.48, 27.33], [-12.38, 1.63, 26.46], [-12.38, 4.32, 26.02], [-2.07, 3.11, 25.2], [-2.07, 0.65, 24.91], [-12.39, 2.48, 23.87], [-12.38, 5.12, 23.82], [-2.1, 4.2, 22.78], [-2.06, 1.74, 22.78], [-0.0, 0.67, 21.66], [-0.0, 3.37, 21.19], [-1.96, 4.87, 20.52], [-2.07, 2.07, 20.41], [-4.12, 2.37, 33.26], [-4.13, 5.03, 33.3], [-6.19, 4.34, 32.4], [-6.19, 1.92, 32.05], [-4.13, 0.63, 31.17], [-4.13, 3.32, 30.77], [-6.19, 4.53, 29.98], [-6.19, 1.59, 29.65], [-4.13, 5.17, 28.61], [-4.13, 2.5, 28.6], [-6.19, 3.4, 27.59], [-6.19, 0.48, 27.33], [-4.13, 1.63, 26.46], [-4.13, 4.32, 26.02], [-6.19, 3.11, 25.21], [-6.19, 0.62, 24.92], [-4.14, 2.48, 23.9], [-4.16, 5.11, 23.81], [-6.19, 4.17, 22.74], [-6.19, 1.69, 22.83], [-4.06, 0.78, 21.64], [-4.12, 3.6, 20.8], [-6.19, 5.08, 20.61], [-6.19, 2.1, 20.54]], "relaxed_positions_A": [[-9.29, 1.79, 7.02], [-7.74, 0.9, 9.14], [-9.29, 0.0, 10.38], [-9.29, 1.79, 11.64], [-7.74, 0.89, 13.79], [-9.25, 1.79, 15.94], [-9.27, 0.01, 17.19], [-7.76, 0.92, 18.62], [-10.84, 4.47, 7.02], [-9.29, 3.58, 9.14], [-10.84, 2.68, 10.38], [-10.84, 4.47, 11.64], [-9.29, 3.58, 13.79], [-10.83, 4.46, 15.91], [-10.86, 2.7, 17.13], [-9.33, 3.58, 18.41], [-6.19, 1.79, 7.02], [-4.64, 0.9, 9.14], [-6.19, 0.0, 10.38], [-6.19, 1.79, 11.64], [-4.64, 0.89, 13.79], [-6.19, 1.78, 16.02], [-6.19, 0.05, 17.28], [-4.63, 0.92, 18.62], [-7.74, 4.47, 7.02], [-6.19, 3.58, 9.14], [-7.74, 2.68, 10.38], [-7.74, 4.47, 11.64], [-6.19, 3.58, 13.79], [-7.72, 4.49, 15.98], [-7.75, 2.67, 17.25], [-6.19, 3.58, 18.45], [-3.09, 1.79, 7.02], [-1.55, 0.9, 9.14], [-3.09, 0.0, 10.38], [-3.1, 1.79, 11.64], [-1.55, 0.89, 13.79], [-3.14, 1.79, 15.94], [-3.12, 0.01, 17.19], [-1.54, 0.89, 18.29], [-4.64, 4.47, 7.02], [-3.1, 3.58, 9.14], [-4.64, 2.68, 10.38], [-4.64, 4.47, 11.64], [-3.1, 3.58, 13.79], [-4.67, 4.49, 15.98], [-4.63, 2.67, 17.25], [-3.06, 3.58, 18.41], [-12.38, 1.79, 7.02], [-10.84, 0.9, 9.14], [-12.38, 0.0, 10.38], [-12.39, 1.79, 11.64], [-10.84, 0.89, 13.79], [0.0, 1.81, 15.91], [-12.39, 5.31, 17.14], [-10.85, 0.89, 18.29], [-1.55, 4.47, 7.02], [-12.38, 3.58, 9.14], [-1.55, 2.68, 10.38], [-1.55, 4.47, 11.64], [-12.39, 3.58, 13.79], [-1.55, 4.46, 15.91], [-1.53, 2.7, 17.13], [0.0, 3.53, 18.58], [-8.25, 2.36, 33.32], [-8.26, 5.02, 33.36], [-10.32, 4.33, 32.47], [-10.32, 1.91, 32.11], [-8.26, 0.62, 31.23], [-8.26, 3.31, 30.83], [-10.32, 4.52, 30.04], [-10.32, 1.58, 29.71], [-8.26, 5.16, 28.67], [-8.26, 2.49, 28.66], [-10.32, 3.39, 27.65], [-10.32, 0.47, 27.39], [-8.26, 1.62, 26.52], [-8.26, 4.31, 26.09], [-10.32, 3.1, 25.27], [-10.31, 0.62, 24.94], [-8.24, 2.48, 23.94], [-8.22, 5.09, 23.84], [-10.27, 4.21, 22.8], [-10.33, 1.75, 22.83], [-8.3, 0.81, 21.65], [-8.27, 3.67, 20.76], [-10.5, 4.86, 20.52], [-10.33, 2.06, 20.42], [-12.38, 2.36, 33.32], [-12.39, 5.02, 33.36], [-2.06, 4.33, 32.47], [-2.06, 1.91, 32.11], [-12.39, 0.62, 31.23], [-12.39, 3.31, 30.83], [-2.06, 4.52, 30.04], [-2.07, 1.58, 29.71], [-0.0, 5.16, 28.67], [-12.39, 2.49, 28.66], [-2.06, 3.39, 27.65], [-2.06, 0.47, 27.39], [-12.39, 1.62, 26.52], [-12.39, 4.31, 26.09], [-2.07, 3.1, 25.27], [-2.07, 0.62, 24.94], [-12.39, 2.49, 23.94], [-12.39, 5.08, 23.85], [-2.12, 4.21, 22.8], [-2.06, 1.75, 22.83], [0.0, 0.73, 21.72], [0.0, 3.42, 21.25], [-1.89, 4.86, 20.52], [-2.06, 2.06, 20.42], [-4.13, 2.36, 33.32], [-4.13, 5.02, 33.36], [-6.19, 4.33, 32.47], [-6.19, 1.91, 32.11], [-4.13, 0.62, 31.23], [-4.13, 3.31, 30.83], [-6.19, 4.52, 30.04], [-6.19, 1.58, 29.71], [-4.13, 5.16, 28.67], [-4.13, 2.49, 28.66], [-6.19, 3.39, 27.65], [-6.19, 0.47, 27.39], [-4.13, 1.62, 26.52], [-4.13, 4.31, 26.09], [-6.19, 3.07, 25.29], [-6.19, 0.59, 24.95], [-4.14, 2.48, 23.94], [-4.16, 5.09, 23.84], [-6.19, 4.16, 22.77], [-6.19, 1.68, 22.86], [-4.08, 0.81, 21.65], [-4.11, 3.67, 20.76], [-6.19, 5.1, 20.65], [-6.19, 2.1, 20.53]], "largest_force_eV_per_A": 0.027}, "run_times": ["structure search with the learned potential PET-MAD and D3 (136 atoms): 246 s on 16 vCPUs (AMD EPYC).", "r²SCAN+rVV10 relaxation of a slab in our DFT code, 7 runs (64 to 136 atoms): 117 to 850 s each on 16 vCPUs (Intel Xeon).", "r²SCAN+rVV10 single point of a slab in our DFT code, 3 runs (136 atoms): 242 to 512 s each on 60 vCPUs (Intel Xeon).", "r²SCAN+rVV10 single point of a slab in our DFT code, 4 runs (64 to 72 atoms): 99 to 209 s each on 16 vCPUs (Intel Xeon)."]}